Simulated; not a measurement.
{"formula": "PtS", "space_group": "P4_2/m", "property": "a calculation that gave no result", "of": {"calculation": "the study of a defect in HSE06", "settings": {"put": "Er", "on": "Pt"}}, "method": {"name": "the study of a defect in HSE06, for the crystal as relaxed in r²SCAN", "program": "VASP 6.6.1"}, "notes": ["The remaining notes are on the crystal's structure and ground state.", "A real form can lie above another if it is made at high pressure or temperature. DFT can also misrank two forms, as r²SCAN puts rutile above anatase, and hcp Co above bcc."], "caution": "The crystal's structure or ground state is in some doubt; see the notes after the results.", "structure": {"cell": {"a": 6.45, "c": 6.616}, "sites": [["Pt", "2c", 0, 0.5, 0], ["Pt", "2e", 0, 0, 0.25], ["Pt", "4j", 0.4709, 0.2556, 0], ["S", "8k", 0.1937, 0.3072, 0.2269]], "relaxed_in": "r²SCAN", "starting_structure": "a calculated one from the Materials Project"}, "ground_state": {"method": "r²SCAN", "program": "our DFT code", "energy_above_hull_meV_per_atom": 36, "magnetic_order": "none"}, "notes_on_the_results": {"notes": ["Not enough of the hybrid's runs finished soundly to give an energy.", "The remaining notes are on the crystal's structure and ground state.", "The crystal lies 36 meV per atom above another structure of this formula, a measured one (COD 1011334) in space group P4_2/mmc.", "In r²SCAN, a gap as narrow as this crystal's is often half the real one, or less."]}, "run_times": {"this_calculation": ["Our DFT code, r²SCAN single point (16 atoms, 36 k-points): 6 s on 4 vCPUs (AMD EPYC).", "Our DFT code, HSE06 single point with band energies (16 atoms, 54 k-points, bands at 5 k-points): 1.7 min on 16 vCPUs (AMD EPYC).", "Our DFT code, r²SCAN single point with band energies (16 atoms, 5×5×5 k-mesh, bands at 4 k-points): 14 s on 4 vCPUs (AMD EPYC).", "Our DFT code, r²SCAN DFPT permittivity and Born charges with their ground state (16 atoms, 32 k-points): 2.5 min on 16 vCPUs (AMD EPYC).", "Our DFT code, r²SCAN DFPT Γ-point phonons with their ground state (16 atoms, 32 k-points): 10 min on 16 vCPUs (AMD EPYC).", "pydefect, finite-size charge corrections, 7 runs: 1 to 3 s each on 4 vCPUs, summing to 13 s."]}}